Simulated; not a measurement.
{"material": "amorphous SiO₂/largely crystalline HfO₂ with an oxide layer of 50% Dy and 50% Y", "family": "dipole layers between amorphous silica and largely crystalline hafnia", "design": {"dopant": "Dy", "codopant": "Y", "share": 50}, "added_cations_1e14_per_cm2": {"Dy": 3.63, "Y": 3.63}, "method": "Learned potentials made this structure. NEP89 quenched the two films, and PET-MAD relaxed them, and then, with every mass set to 25 u, melted the middle of the stack at 5000 K, held it at 3200 K for 4.5 ps, cooled it to 1400 K in 9 ps and then to 100 K, and relaxed it. r²SCAN in our DFT code at 500 eV (PAW, Γ point, dipole correction) then relaxed it for up to 12 steps, towards 0.12 eV/Å. Atoms tagged 0 stayed where the potentials put them, and those tagged 2 moved as one body. The undoped stacks' and crystalline oxides' values were calculated beforehand in our DFT code, with the same PAW files. A threshold shift is the vacuum step of a blank, which is the same stack with a layer of HfO₂, less this stack's. The learned potential is poor for open 4f shells, so it melted Y in place of Dy, and only the DFT relaxation tells the two apart. There Dy is trivalent, with its 4f electrons held in the core, so their levels are left out of the gap.", "check_against_measurements": "This method missed its check: for six elements, differences between mean shifts were 0.32 V off, where 0.25 was allowed and predicting no change gives 0.44. That supports a large change's direction, and not its size. The other quantities are unchecked. Measured with Dy alone, in other stacks: about −0.25 V from a 1 nm cap, of which an unknown share reached the interface (Van Elshocht et al., Journal of Vacuum Science and Technology B 27, 209, 2009). Measured with Y alone, in other stacks: −0.14 V for 0.1 nm of its oxide, and −0.22 V for 0.7 nm (Zheng et al., IEEE Transactions on Electron Devices, 2022).", "limits": "There is no silicon channel, gate metal or fixed charge, and the layer was put at the interface by hand. The potentials have no explicit long-range electrostatics. PET-MAD's energies favour large dipoles more than r²SCAN's do, so it probably exaggerates differences between layers. The slab's free faces can set its gap. The melt's height is fixed by an assumed volume for each oxide, which the added thickness mostly repeats.", "note": "This is one small glass. Its step scatters from glass to glass by 0.6 to 1.2 V, depending on the layer, so only the mean of many is a prediction. A state's shares are as our DFT code divides it among the atoms, and another division would give other shares.", "caution": "Some of these results are doubtful; see the notes after them.", "zero_of_the_shifts": "The blank only adds HfO₂ to HfO₂, which should shift nothing, yet its vacuum step lies 0.26 ± 0.05 V from that of the stack with no layer, for an unknown cause. So the zero of these shifts is unsure by about that much, and those from the blank were mostly more negative than the measured ones.", "threshold_shift_of_all_cells_V": {"mean": -0.301, "standard_error": 0.07, "cells": 128, "mean_from_the_stack_with_no_layer": -0.036}, "r2SCAN": {"vacuum_step_hafnia_less_silica_eV": -1.007, "slab_gap_eV": 4.322, "highest_filled_state_shares": {"O": 0.95, "Si": 0.0, "Hf": 0.05, "Dy": 0.0, "Y": 0.0}, "lowest_empty_state_shares": {"O": 0.38, "Si": 0.0, "Hf": 0.61, "Dy": 0.0, "Y": 0.0}, "threshold_shift_V": 0.259, "largest_force_left_eV_per_angstrom": 0.367, "dopants": {"Dy": {"effective_coordination_number": 5.35, "oxygen_bond_angstrom": 2.272, "share_of_its_oxygens_on_Si": 0.29, "share_of_its_oxygens_on_Hf": 0.67}, "Y": {"effective_coordination_number": 5.53, "oxygen_bond_angstrom": 2.286, "share_of_its_oxygens_on_Si": 0.5, "share_of_its_oxygens_on_Hf": 0.5}}, "Si_O_Si_bridges": 42, "oxygens_on_one_Si": 12, "O_O_bonds": 0}, "structure_from_the_learned_potentials": {"cell_angstrom": [10.5, 10.5, 29.0], "elements": "O Si Si O Si Si O O O O O O O O Si Si O Si O O Si O Si O O O O O O O O O Si Si Si Si O Si O O O O O O O O O Si Si Si O O Si O Si Si Si O O Si O Si O O O O O O O O Si O O O O Hf O Hf Hf O O Hf O O Hf O O O O O O O O O Hf O O O O Hf Hf O Hf Hf Hf O O Hf O Hf O O Hf Hf Hf O Hf O Hf Hf O Hf O O O O O O O O O O O O Hf O O Hf O O Hf Hf O O Dy Y Y O O O O O O O O O O Y O O Dy Dy Y Dy", "tags": "00111101010010011110101010000111100000111001111110000100010111100000100121211221211121122222111212121221122221222221121211111112212111122221121211111111111111111111", "positions_angstrom": [[3.792, 8.636, 7.607], [7.759, 6.128, 5.874], [9.824, 1.331, 9.527], [4.679, 9.446, 12.079], [0.104, 8.688, 8.946], [1.69, 6.891, 10.997], [2.529, 9.743, 5.678], [4.251, 5.082, 9.801], [0.84, 8.974, 7.481], [9.556, 7.419, 8.895], [9.82, 1.981, 8.009], [0.315, 0.647, 5.989], [1.198, 8.109, 10.018], [5.934, 2.507, 5.583], [5.158, 8.145, 8.348], [4.64, 0.367, 11.258], [9.89, 3.672, 12.345], [3.144, 1.415, 8.995], [4.539, 1.422, 12.455], [5.305, 6.587, 7.966], [9.29, 0.235, 14.292], [7.894, 6.068, 7.485], [2.991, 4.282, 10.486], [7.062, 10.428, 5.538], [6.404, 3.132, 9.517], [6.581, 5.103, 5.426], [7.075, 1.338, 7.735], [5.059, 8.904, 5.3], [7.426, 7.683, 5.465], [5.172, 8.262, 9.931], [3.205, 7.296, 11.451], [5.968, 0.656, 10.324], [7.756, 3.588, 10.312], [0.003, 4.905, 6.012], [1.467, 10.311, 6.762], [2.9, 5.617, 5.807], [6.392, 8.9, 7.605], [5.436, 4.038, 5.891], [2.784, 2.92, 9.575], [1.753, 5.364, 10.334], [8.56, 2.126, 10.238], [0.161, 3.307, 5.859], [8.515, 2.015, 5.686], [7.2, 3.97, 11.815], [0.771, 6.701, 12.299], [5.733, 2.892, 14.109], [3.313, 0.438, 10.301], [0.215, 2.23, 12.245], [6.074, 1.629, 8.984], [7.073, 1.446, 6.117], [10.377, 5.223, 7.611], [4.625, 1.343, 8.315], [3.629, 8.592, 5.971], [8.626, 4.828, 9.638], [6.535, 8.962, 5.966], [9.963, 1.967, 6.389], [4.356, 5.309, 8.23], [6.145, 9.276, 18.003], [9.2, 5.596, 5.291], [4.955, 1.426, 14.048], [1.486, 2.49, 13.167], [4.681, 7.943, 11.439], [9.925, 10.164, 9.379], [1.372, 5.433, 5.339], [4.016, 4.548, 5.22], [2.956, 5.472, 7.432], [5.168, 4.098, 7.506], [2.117, 0.875, 7.836], [0.447, 1.703, 10.699], [3.246, 7.139, 5.399], [9.157, 5.873, 8.464], [9.578, 1.217, 12.971], [4.265, 7.374, 23.78], [2.829, 1.64, 18.857], [0.768, 10.188, 23.736], [6.214, 10.389, 19.655], [4.255, 9.293, 19.948], [0.767, 3.569, 22.246], [4.268, 8.82, 22.258], [3.598, 1.338, 14.984], [6.019, 4.984, 21.764], [2.175, 5.061, 19.638], [2.096, 3.959, 17.876], [2.454, 9.395, 17.958], [4.266, 3.568, 22.248], [0.188, 10.117, 14.861], [8.41, 9.411, 13.976], [6.019, 10.233, 21.774], [0.766, 4.934, 23.72], [7.765, 10.188, 23.735], [7.769, 4.935, 23.721], [2.517, 4.982, 21.765], [9.497, 3.157, 17.59], [9.697, 8.974, 17.926], [2.368, 10.438, 19.702], [7.764, 2.13, 23.776], [7.747, 5.372, 17.615], [7.764, 7.375, 23.779], [8.05, 0.807, 19.099], [6.016, 6.23, 23.35], [9.329, 4.871, 16.358], [4.265, 2.128, 23.779], [0.767, 8.822, 22.261], [0.792, 2.485, 18.314], [0.466, 5.079, 13.466], [2.518, 2.454, 21.963], [9.517, 7.707, 21.969], [7.767, 8.821, 22.259], [9.516, 10.234, 21.779], [6.089, 5.09, 16.445], [6.016, 7.707, 21.968], [2.516, 10.235, 21.776], [9.516, 6.229, 23.351], [9.515, 0.987, 23.36], [2.516, 6.23, 23.35], [0.852, 8.978, 20.069], [0.946, 7.715, 18.127], [0.767, 2.13, 23.775], [9.51, 10.007, 19.645], [6.016, 0.983, 23.357], [2.88, 6.715, 17.991], [3.25, 6.372, 15.868], [4.132, 8.412, 15.957], [4.036, 4.498, 16.552], [0.904, 3.614, 20.116], [5.09, 6.088, 14.836], [0.473, 0.903, 19.516], [9.516, 2.455, 21.965], [4.271, 10.186, 23.732], [6.04, 3.263, 17.295], [4.268, 4.934, 23.721], [10.016, 6.589, 17.139], [0.787, 6.403, 19.554], [1.373, 1.517, 16.615], [4.387, 8.277, 17.977], [9.518, 4.982, 21.763], [6.015, 2.455, 21.964], [7.766, 3.569, 22.246], [2.517, 7.708, 21.968], [4.081, 4.046, 19.903], [4.218, 3.028, 18.268], [2.517, 0.985, 23.358], [1.51, 7.843, 15.971], [0.767, 7.374, 23.78], [7.691, 1.932, 17.268], [5.282, 4.864, 12.837], [2.215, 10.109, 15.814], [5.867, 0.172, 14.462], [5.666, 7.096, 12.389], [9.635, 6.059, 14.471], [8.477, 1.291, 15.26], [7.669, 4.354, 15.259], [7.797, 8.891, 20.117], [5.411, 1.457, 18.904], [2.197, 5.298, 14.56], [7.597, 7.722, 15.896], [5.521, 6.671, 17.708], [8.04, 2.946, 13.676], [0.049, 3.779, 15.118], [3.459, 4.171, 12.011], [7.742, 7.506, 18.016], [2.162, 3.049, 15.237], [9.754, 8.037, 15.293], [6.226, 8.541, 14.436]]}, "structure_after_r2SCAN": {"cell_angstrom": [10.5, 10.5, 29.0], "elements": "O Si Si O Si Si O O O O O O O O Si Si O Si O O Si O Si O O O O O O O O O Si Si Si Si O Si O O O O O O O O O Si Si Si O O Si O Si Si Si O O Si O Si O O O O O O O O Si O O O O Hf O Hf Hf O O Hf O O Hf O O O O O O O O O Hf O O O O Hf Hf O Hf Hf Hf O O Hf O Hf O O Hf Hf Hf O Hf O Hf Hf O Hf O O O O O O O O O O O O Hf O O Hf O O Hf Hf O O Dy Y Y O O O O O O O O O O Y O O Dy Dy Y Dy", "tags": "00111101010010011110101010000111100000111001111110000100010111100000100121211221211121122222111212121221122221222221121211111112212111122221121211111111111111111111", "positions_angstrom": [[3.792, 8.636, 7.607], [7.759, 6.128, 5.874], [9.829, 1.224, 9.446], [4.791, 9.396, 12.097], [0.105, 8.655, 8.921], [1.719, 6.987, 11.032], [2.529, 9.743, 5.678], [4.193, 5.132, 9.8], [0.84, 8.974, 7.481], [9.57, 7.385, 8.925], [9.82, 1.981, 8.009], [0.315, 0.647, 5.989], [1.269, 8.101, 9.933], [5.934, 2.507, 5.583], [5.158, 8.145, 8.348], [4.671, 0.344, 11.3], [10.26, 3.44, 11.978], [3.141, 1.406, 9.013], [4.552, 1.294, 12.57], [5.305, 6.587, 7.966], [9.3, 0.04, 13.855], [7.894, 6.068, 7.485], [3.023, 4.244, 10.532], [7.062, 10.428, 5.538], [6.442, 3.119, 9.502], [6.581, 5.103, 5.426], [7.075, 1.338, 7.735], [5.059, 8.904, 5.3], [7.426, 7.683, 5.465], [5.157, 8.326, 9.906], [3.236, 7.345, 11.478], [5.98, 0.678, 10.352], [7.85, 3.521, 10.228], [0.003, 4.905, 6.012], [1.467, 10.311, 6.762], [2.9, 5.617, 5.807], [6.392, 8.9, 7.605], [5.436, 4.038, 5.891], [2.793, 2.936, 9.553], [1.751, 5.339, 10.624], [8.614, 2.053, 10.183], [0.161, 3.307, 5.859], [8.515, 2.015, 5.686], [7.413, 3.932, 11.734], [0.721, 6.952, 12.279], [5.926, 2.829, 13.981], [3.35, 0.446, 10.334], [0.422, 1.921, 11.999], [6.073, 1.615, 8.988], [7.073, 1.446, 6.117], [10.377, 5.223, 7.611], [4.625, 1.343, 8.315], [3.629, 8.592, 5.971], [8.676, 4.789, 9.591], [6.535, 8.962, 5.966], [9.963, 1.967, 6.389], [4.356, 5.309, 8.23], [6.166, 9.085, 17.429], [9.2, 5.596, 5.291], [5.092, 1.43, 14.118], [1.648, 1.87, 12.978], [4.745, 7.912, 11.402], [9.822, 10.068, 9.304], [1.372, 5.433, 5.339], [4.016, 4.548, 5.22], [2.956, 5.472, 7.432], [5.168, 4.098, 7.506], [2.117, 0.875, 7.836], [0.607, 1.48, 10.431], [3.246, 7.139, 5.399], [9.157, 5.873, 8.464], [9.631, 1.022, 12.558], [4.242, 7.134, 23.175], [2.754, 1.451, 18.272], [0.744, 9.949, 23.13], [6.2, 10.189, 19.076], [4.24, 9.11, 19.381], [0.744, 3.329, 21.64], [4.244, 8.58, 21.653], [3.785, 1.493, 15.121], [5.996, 4.744, 21.159], [2.162, 4.81, 19.01], [1.875, 3.789, 17.183], [2.428, 9.216, 17.418], [4.243, 3.328, 21.642], [0.178, 9.852, 14.358], [8.33, 9.283, 13.563], [5.996, 9.994, 21.169], [0.743, 4.694, 23.115], [7.741, 9.948, 23.13], [7.746, 4.695, 23.115], [2.494, 4.743, 21.159], [9.338, 2.888, 17.1], [9.69, 8.81, 17.365], [2.32, 10.268, 19.13], [7.741, 1.89, 23.171], [7.779, 5.223, 17.305], [7.741, 7.135, 23.174], [8.002, 0.624, 18.569], [5.993, 5.99, 22.745], [9.282, 4.677, 16.04], [4.242, 1.888, 23.173], [0.744, 8.582, 21.656], [0.655, 2.269, 17.762], [0.464, 5.056, 13.045], [2.494, 2.214, 21.358], [9.494, 7.468, 21.364], [7.743, 8.582, 21.654], [9.492, 9.994, 21.174], [6.094, 4.972, 16.131], [5.993, 7.467, 21.362], [2.493, 9.995, 21.171], [9.493, 5.989, 22.745], [9.492, 0.747, 22.754], [2.493, 5.99, 22.745], [0.816, 8.78, 19.485], [0.938, 7.54, 17.624], [0.743, 1.891, 23.17], [9.477, 9.838, 19.066], [5.993, 0.743, 22.752], [2.884, 6.541, 17.484], [3.225, 6.226, 15.416], [4.126, 8.259, 15.471], [4.021, 4.365, 16.137], [0.875, 3.397, 19.521], [5.093, 5.951, 14.514], [0.438, 0.71, 18.996], [9.492, 2.215, 21.36], [4.247, 9.946, 23.127], [6.094, 3.183, 16.977], [4.244, 4.694, 23.116], [10.033, 6.417, 16.644], [0.823, 6.207, 19.038], [1.214, 1.284, 16.084], [4.386, 8.12, 17.482], [9.494, 4.743, 21.158], [5.992, 2.215, 21.359], [7.742, 3.33, 21.641], [2.494, 7.469, 21.363], [4.013, 3.752, 19.254], [4.19, 2.745, 17.592], [2.493, 0.745, 22.753], [1.508, 7.674, 15.479], [0.743, 7.135, 23.174], [7.457, 1.598, 16.697], [5.502, 4.735, 12.702], [2.163, 9.959, 15.312], [5.974, 0.19, 14.65], [5.776, 7.012, 12.209], [9.511, 5.843, 13.987], [8.594, 1.136, 14.834], [7.656, 4.321, 14.916], [7.774, 8.692, 19.536], [5.381, 1.137, 18.116], [2.116, 5.136, 14.167], [7.609, 7.499, 15.465], [5.543, 6.53, 17.365], [8.395, 2.909, 13.465], [-0.073, 3.602, 14.603], [3.61, 3.993, 11.985], [7.765, 7.35, 17.583], [2.09, 2.924, 14.881], [9.742, 7.816, 14.765], [6.232, 8.512, 14.205]]}, "notes_on_the_results": {"known_limit": "Where our DFT code holds a lanthanide's 4f shell in the core, it uses pslibrary's PAW files with an added f projector. That projector was set by agreement with VASP, so a repeat in VASP isn't wholly independent. "}, "run_times": ["melt and quench of 2 cells with the learned potential PET-MAD, 64 runs (164 atoms): 2,441 to 5,552 s each on 4 vCPUs (AMD EPYC, Intel Xeon).", "r²SCAN relaxation in our DFT code, 128 runs (164 atoms): 108 to 2,228 s each on 16 vCPUs (AMD EPYC, Intel Xeon).", "HSE06 single point in our DFT code, 4 runs (164 atoms): 458 to 1,429 s each on 16 vCPUs (AMD EPYC, Intel Xeon)."]}